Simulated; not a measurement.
{"material": "amorphous Nd₂O₃ on 3C-SiC", "family": "amorphous insulators on silicon, germanium and other cubic channels", "design": {"channel": "3C-SiC", "host": "Nd", "guest": null, "share": 0.4, "nitrogen": 0}, "what": "one periodic stack of amorphous Nd₂O₃ and 3C-SiC(001), with two interfaces", "formula": "Nd30C60O65Si70", "method": "A stack is periodic, with two abrupt interfaces on 3C-SiC(001), and has no native oxide, interlayer, hydrogen or fixed charge. Both of the channel's faces end in Si. The insulator has just enough extra anions to take the electrons of the faces' cut bonds. The insulator was melted and quenched between the faces by the learned potential PET-MAD, with every mass set to 25 u, under restraints that keep the channel whole, its back bonds free of anions, the anions apart and the film unpolarised. Then r²SCAN relaxed it for up to about eight steps at one k-point, with the channel's inner planes held, and lined up the two sides by the potentials at their atoms. The insulator's edges are medians over 6 cells of the glass alone, which PET-MAD quenched and r²SCAN relaxed. They are from PBE0 with 1/ε∞ of exact exchange, in one snapshot of PET-MAD's zero-point and 300 K vibrations. The channel's edges are HSE06's at r²SCAN's lattice, with the valence edge raised as spin–orbit coupling raises r²SCAN's. The code is our DFT code, but for the channel's lattice and spin–orbit shift and the glass's ε∞, which are VASP's.", "check_against_measurements": {"summary": "This method failed its check, against internal photoemission from one group on 12 channels and photoemission from seven groups on silicon. Between channels, a change in the insulator's conduction edge over the channel's valence edge was 0.68 eV off (root mean square), where 0.5 was allowed and predicting no change gives 0.70. A change of insulator was 0.69 eV off for electrons, against 0.64, and 0.87 for holes, against 0.92. Without silica, both were about twice as far off as predicting no change. Against internal photoemission, the conduction edges of insulators other than silica lay 0.5 eV too low on silicon, on average, and 0.5 eV too high on germanium. Barriers for holes were 0.7 eV too high on average, and Al₂O₃'s and HfO₂'s on silicon 0.9 to 2.3 eV too high. Nine of the alloy channels weren't compared, SiGe among them. The channel's gap, which the barrier for electrons subtracts, is unchecked, as are the density, the permittivity and the bonds.", "properties": {}}, "known_limit": "Where our DFT code holds a lanthanide's 4f shell in the core, it uses pslibrary's PAW files with an added f projector. That projector was set by agreement with VASP, so a repeat in VASP isn't wholly independent.", "caveats": ["The potential feels no long-range field, and it sets where the ions near the interface end up, and so the interface's dipole. Melting eight pairs again in r²SCAN moved their mean barriers by up to 0.7 eV, and the standard errors leave that out.", "A stack has a gap if r²SCAN gives it over 0.3 eV at its one k-point. The others are averaged in, and the mean is unsound if they are the majority.", "The learned potential treated Nd as La. DFT has Nd with its 4f shell in the core, so the edges leave out any 4f levels.", "By our own rule, a cell is partly crystallised if its cations' strongest Bragg peak is over half a perfect crystal's. Glassy ones have 0.15 to 0.4 of it, and some lie between.", "The hybrid's gaps of these glasses can miss those of real films by about 2 eV either way. Silica's is 9.9 eV against a measured 8.9 (Afanas'ev and Stesmans, 2000)."], "caution": "Some of these results are doubtful; see the notes after them.", "this_stack": {"electron_barrier_ev": 1.975, "hole_barrier_ev": 0.756, "r2scan_gap_at_one_k_point_ev": 2.131}, "mean_of_all_stacks": {"electron_barrier_ev": 2.502, "hole_barrier_ev": 0.229, "percent_with_a_gap": 100.0}, "partly_crystallised": false, "strongest_bragg_peak_of_the_cations": 0.374, "mean_atom_of_the_channel_faces": {"bonds_to_insulator_anions": 2.0, "bonds_to_insulator_cations": 0.0, "bonds_along_the_face": 0.0, "share_with_under_four_bonds": 0.0}, "largest_force_left_ev_angstrom": 0.11, "quench_ps": 14.7, "structure_from_learned_potential": {"lattice_angstrom": [[8.708, 4.354, 0.0], [-4.354, 8.708, 0.0], [0.0, 0.0, 31.253]], "sites_fractional": [["Si", 0.0129, 0.0069, 0.4093], ["Si", 0.2836, 0.0968, 0.409], ["Si", 0.1982, 0.4, 0.4082], ["Si", 0.4726, 0.503, 0.4251], ["Si", 0.3778, 0.8031, 0.4223], ["Si", 0.7295, 0.9019, 0.4256], ["Si", 0.5703, 0.1939, 0.4233], ["Si", 0.9226, 0.3019, 0.4187], ["Si", 0.8257, 0.5979, 0.4245], ["Si", 0.1016, 0.7019, 0.4108], ["C", 0.2457, 0.2495, 0.3774], ["C", 0.3444, 0.9443, 0.3815], ["C", 0.4464, 0.6542, 0.3872], ["C", 0.5469, 0.3535, 0.3887], ["C", 0.6492, 0.0478, 0.3896], ["C", 0.7544, 0.7471, 0.3886], ["C", 0.8546, 0.449, 0.3859], ["C", 0.9531, 0.1564, 0.3803], ["C", 0.0534, 0.8518, 0.379], ["C", 0.1487, 0.5523, 0.3783], ["Si", 0.0976, 0.2009, 0.3444], ["Si", 0.2015, 0.8986, 0.3452], ["Si", 0.3042, 0.6028, 0.3473], ["Si", 0.4038, 0.3018, 0.3476], ["Si", 0.5017, 0.9966, 0.3496], ["Si", 0.6007, 0.7001, 0.3516], ["Si", 0.6992, 0.4009, 0.3512], ["Si", 0.7963, 0.1017, 0.3493], ["Si", 0.8967, 0.7986, 0.348], ["Si", 0.9965, 0.4992, 0.3467], ["C", 0.15, 0.05, 0.3135], ["C", 0.45, 0.15, 0.3135], ["C", 0.35, 0.45, 0.3135], ["C", 0.65, 0.55, 0.3135], ["C", 0.55, 0.85, 0.3135], ["C", 0.85, 0.95, 0.3135], ["C", 0.75, 0.25, 0.3135], ["C", 0.05, 0.35, 0.3135], ["C", 0.95, 0.65, 0.3135], ["C", 0.25, 0.75, 0.3135], ["Si", 0.0, 0.0, 0.2786], ["Si", 0.3, 0.1, 0.2786], ["Si", 0.2, 0.4, 0.2786], ["Si", 0.5, 0.5, 0.2786], ["Si", 0.4, 0.8, 0.2786], ["Si", 0.7, 0.9, 0.2786], ["Si", 0.6, 0.2, 0.2786], ["Si", 0.9, 0.3, 0.2786], ["Si", 0.8, 0.6, 0.2786], ["Si", 0.1, 0.7, 0.2786], ["C", 0.25, 0.25, 0.2438], ["C", 0.35, 0.95, 0.2438], ["C", 0.45, 0.65, 0.2438], ["C", 0.55, 0.35, 0.2438], ["C", 0.65, 0.05, 0.2438], ["C", 0.75, 0.75, 0.2438], ["C", 0.85, 0.45, 0.2438], ["C", 0.95, 0.15, 0.2438], ["C", 0.05, 0.85, 0.2438], ["C", 0.15, 0.55, 0.2438], ["Si", 0.1, 0.2, 0.209], ["Si", 0.2, 0.9, 0.209], ["Si", 0.3, 0.6, 0.209], ["Si", 0.4, 0.3, 0.209], ["Si", 0.5, 1.0, 0.209], ["Si", 0.6, 0.7, 0.209], ["Si", 0.7, 0.4, 0.209], ["Si", 0.8, 0.1, 0.209], ["Si", 0.9, 0.8, 0.209], ["Si", 1.0, 0.5, 0.209], ["C", 0.15, 0.05, 0.1741], ["C", 0.45, 0.15, 0.1741], ["C", 0.35, 0.45, 0.1741], ["C", 0.65, 0.55, 0.1741], ["C", 0.55, 0.85, 0.1741], ["C", 0.85, 0.95, 0.1741], ["C", 0.75, 0.25, 0.1741], ["C", 0.05, 0.35, 0.1741], ["C", 0.95, 0.65, 0.1741], ["C", 0.25, 0.75, 0.1741], ["Si", 0.0, 0.0, 0.1393], ["Si", 0.3, 0.1, 0.1393], ["Si", 0.2, 0.4, 0.1393], ["Si", 0.5, 0.5, 0.1393], ["Si", 0.4, 0.8, 0.1393], ["Si", 0.7, 0.9, 0.1393], ["Si", 0.6, 0.2, 0.1393], ["Si", 0.9, 0.3, 0.1393], ["Si", 0.8, 0.6, 0.1393], ["Si", 0.1, 0.7, 0.1393], ["C", 0.25, 0.25, 0.1045], ["C", 0.35, 0.95, 0.1045], ["C", 0.45, 0.65, 0.1045], ["C", 0.55, 0.35, 0.1045], ["C", 0.65, 0.05, 0.1045], ["C", 0.75, 0.75, 0.1045], ["C", 0.85, 0.45, 0.1045], ["C", 0.95, 0.15, 0.1045], ["C", 0.05, 0.85, 0.1045], ["C", 0.15, 0.55, 0.1045], ["Si", 0.1005, 0.1977, 0.0696], ["Si", 0.1996, 0.9024, 0.0667], ["Si", 0.299, 0.6037, 0.0716], ["Si", 0.402, 0.2965, 0.0702], ["Si", 0.5002, 0.0011, 0.0668], ["Si", 0.6, 0.701, 0.0709], ["Si", 0.6987, 0.3983, 0.0721], ["Si", 0.797, 0.0992, 0.0683], ["Si", 0.9023, 0.8029, 0.0689], ["Si", 0.0001, 0.5028, 0.0731], ["C", 0.1508, 0.0531, 0.0276], ["C", 0.4529, 0.1527, 0.0291], ["C", 0.3505, 0.4519, 0.0397], ["C", 0.6506, 0.5472, 0.0385], ["C", 0.5507, 0.8456, 0.0323], ["C", 0.8499, 0.9504, 0.0297], ["C", 0.7448, 0.2551, 0.0351], ["C", 0.0481, 0.3558, 0.0396], ["C", 0.9548, 0.6469, 0.0366], ["C", 0.2488, 0.748, 0.0332], ["Si", 0.9891, 0.0287, 0.9924], ["Si", 0.2972, 0.1317, 0.992], ["Si", 0.1981, 0.4081, 0.009], ["Si", 0.4979, 0.5017, 0.0065], ["Si", 0.4038, 0.7804, 0.9983], ["Si", 0.7052, 0.8694, 0.997], ["Si", 0.6014, 0.2283, 0.994], ["Si", 0.8976, 0.3171, 0.0068], ["Si", 0.8044, 0.5853, 0.0069], ["Si", 0.1027, 0.6795, 0.9995], ["Nd", 0.6709, 0.0265, 0.5957], ["O", 0.8062, 0.2908, 0.8374], ["O", 0.0845, 0.041, 0.803], ["O", 0.167, 0.0562, 0.633], ["O", 0.235, 0.285, 0.9774], ["Nd", 0.8896, 0.6186, 0.5912], ["O", 0.2305, 0.3618, 0.631], ["O", 0.4931, 0.1185, 0.7541], ["Nd", 0.5876, 0.2675, 0.807], ["Nd", 0.7345, 0.3559, 0.5187], ["O", 0.0721, 0.3604, 0.4399], ["Nd", 0.0352, 0.9431, 0.6909], ["Nd", 0.2329, 0.8656, 0.5876], ["O", 0.1622, 0.5347, 0.9774], ["O", 0.4433, 0.8645, 0.4645], ["O", 0.5347, 0.3739, 0.9761], ["Nd", 0.2892, 0.3344, 0.8936], ["O", 0.869, 0.2439, 0.463], ["Nd", 0.9477, 0.488, 0.8537], ["O", 0.5297, 0.0164, 0.6595], ["Nd", 0.4468, 0.4128, 0.5941], ["Nd", 0.8661, 0.1646, 0.9014], ["O", 0.6818, 0.9205, 0.9491], ["O", 0.7609, 0.7148, 0.9779], ["Nd", 0.8599, 0.5569, 0.724], ["Nd", 0.3144, 0.9888, 0.7973], ["O", 0.8447, 0.0302, 0.747], ["O", 0.2302, 0.7372, 0.4421], ["O", 0.5649, 0.2242, 0.563], ["O", 0.6618, 0.5286, 0.5678], ["Nd", 0.5658, 0.7237, 0.5232], ["O", 0.4685, 0.925, 0.5607], ["O", 0.6557, 0.1745, 0.9486], ["O", 0.9831, 0.4256, 0.5503], ["Nd", 0.3088, 0.1863, 0.6847], ["O", 0.7688, 0.5416, 0.4686], ["O", 0.3859, 0.7592, 0.7743], ["Nd", 0.4708, 0.8403, 0.7063], ["Nd", 0.5077, 0.4911, 0.7172], ["O", 0.0587, 0.7295, 0.5449], ["O", 0.3681, 0.8581, 0.955], ["Nd", 0.682, 0.1531, 0.7013], ["O", 0.3954, 0.6547, 0.6674], ["O", 0.4178, 0.1681, 0.8517], ["O", 0.6118, 0.2118, 0.4725], ["Nd", 0.0699, 0.2237, 0.5144], ["O", 0.7273, 0.3534, 0.7413], ["O", 0.2681, 0.4455, 0.7246], ["O", 0.9838, 0.9825, 0.9428], ["O", 0.8529, 0.4523, 0.9772], ["O", 0.3959, 0.8491, 0.8592], ["O", 0.4762, 0.4667, 0.7925], ["O", 0.1716, 0.0166, 0.5324], ["O", 0.0273, 0.7323, 0.7414], ["Nd", 0.8675, 0.7957, 0.9082], ["O", 0.1858, 0.5101, 0.8502], ["O", 0.0618, 0.2041, 0.7026], ["O", 0.8875, 0.962, 0.4395], ["O", 0.3362, 0.1068, 0.9423], ["O", 0.147, 0.0566, 0.4388], ["Nd", 0.4153, 0.1052, 0.5158], ["Nd", 0.9127, 0.8687, 0.8022], ["O", 0.9914, 0.4665, 0.7815], ["O", 0.7023, 0.8607, 0.4748], ["O", 0.3465, 0.6287, 0.5606], ["Nd", 0.5048, 0.0037, 0.9058], ["O", 0.2829, 0.3241, 0.5316], ["O", 0.8403, 0.0838, 0.6487], ["O", 0.4537, 0.632, 0.9781], ["Nd", 0.2493, 0.7092, 0.9006], ["Nd", 0.5372, 0.6555, 0.8333], ["O", 0.6631, 0.6817, 0.725], ["O", 0.049, 0.7564, 0.8562], ["O", 0.2609, 0.9693, 0.7187], ["O", 0.4252, 0.5478, 0.8873], ["O", 0.32, 0.4406, 0.4401], ["Nd", 0.9242, 0.9051, 0.5171], ["O", 0.4092, 0.1473, 0.4381], ["O", 0.7721, 0.6657, 0.8469], ["O", 0.9758, 0.6628, 0.4423], ["Nd", 0.1964, 0.5541, 0.514], ["O", 0.062, 0.747, 0.9551], ["O", 0.7957, 0.972, 0.8622], ["Nd", 0.2101, 0.5881, 0.7817], ["O", 0.0535, 0.302, 0.8908], ["O", 0.946, 0.1901, 0.9781], ["Nd", 0.0061, 0.2453, 0.6266], ["O", 0.7696, 0.8204, 0.5651], ["Nd", 0.1762, 0.5627, 0.6659], ["O", 0.8803, 0.1249, 0.5522], ["O", 0.0656, 0.762, 0.6374], ["O", 0.9354, 0.4789, 0.6543], ["O", 0.5121, 0.5517, 0.4722], ["Nd", 0.9711, 0.224, 0.771], ["O", 0.5174, 0.3237, 0.6646]]}, "structure_after_r2scan": {"lattice_angstrom": [[8.708, 4.354, 0.0], [-4.354, 8.708, 0.0], [0.0, 0.0, 31.253]], "sites_fractional": [["Si", 0.0115, 0.0056, 0.4101], ["Si", 0.2845, 0.0968, 0.41], ["Si", 0.1964, 0.3975, 0.408], ["Si", 0.4739, 0.5046, 0.4261], ["Si", 0.3797, 0.8032, 0.4232], ["Si", 0.7301, 0.8984, 0.4273], ["Si", 0.5707, 0.1924, 0.425], ["Si", 0.9222, 0.3013, 0.4192], ["Si", 0.8205, 0.5963, 0.425], ["Si", 0.1003, 0.6998, 0.4125], ["C", 0.2459, 0.2478, 0.3774], ["C", 0.3439, 0.9443, 0.382], ["C", 0.4475, 0.654, 0.3876], ["C", 0.5481, 0.353, 0.3898], ["C", 0.6496, 0.0469, 0.3907], ["C", 0.7543, 0.747, 0.3886], ["C", 0.8547, 0.4483, 0.3862], ["C", 0.9529, 0.1555, 0.3806], ["C", 0.0534, 0.8502, 0.3797], ["C", 0.148, 0.5517, 0.3788], ["Si", 0.0973, 0.2003, 0.3447], ["Si", 0.2012, 0.8982, 0.3458], ["Si", 0.3039, 0.6026, 0.348], ["Si", 0.404, 0.3016, 0.3483], ["Si", 0.5016, 0.9965, 0.3504], ["Si", 0.601, 0.7004, 0.352], ["Si", 0.6995, 0.4003, 0.3518], ["Si", 0.796, 0.1011, 0.35], ["Si", 0.8968, 0.7983, 0.3486], ["Si", 0.9963, 0.4993, 0.3472], ["C", 0.15, 0.05, 0.3135], ["C", 0.45, 0.15, 0.3135], ["C", 0.35, 0.45, 0.3135], ["C", 0.65, 0.55, 0.3135], ["C", 0.55, 0.85, 0.3135], ["C", 0.85, 0.95, 0.3135], ["C", 0.75, 0.25, 0.3135], ["C", 0.05, 0.35, 0.3135], ["C", 0.95, 0.65, 0.3135], ["C", 0.25, 0.75, 0.3135], ["Si", 0.0, 0.0, 0.2786], ["Si", 0.3, 0.1, 0.2786], ["Si", 0.2, 0.4, 0.2786], ["Si", 0.5, 0.5, 0.2786], ["Si", 0.4, 0.8, 0.2786], ["Si", 0.7, 0.9, 0.2786], ["Si", 0.6, 0.2, 0.2786], ["Si", 0.9, 0.3, 0.2786], ["Si", 0.8, 0.6, 0.2786], ["Si", 0.1, 0.7, 0.2786], ["C", 0.25, 0.25, 0.2438], ["C", 0.35, 0.95, 0.2438], ["C", 0.45, 0.65, 0.2438], ["C", 0.55, 0.35, 0.2438], ["C", 0.65, 0.05, 0.2438], ["C", 0.75, 0.75, 0.2438], ["C", 0.85, 0.45, 0.2438], ["C", 0.95, 0.15, 0.2438], ["C", 0.05, 0.85, 0.2438], ["C", 0.15, 0.55, 0.2438], ["Si", 0.1, 0.2, 0.209], ["Si", 0.2, 0.9, 0.209], ["Si", 0.3, 0.6, 0.209], ["Si", 0.4, 0.3, 0.209], ["Si", 0.5, 1.0, 0.209], ["Si", 0.6, 0.7, 0.209], ["Si", 0.7, 0.4, 0.209], ["Si", 0.8, 0.1, 0.209], ["Si", 0.9, 0.8, 0.209], ["Si", 1.0, 0.5, 0.209], ["C", 0.15, 0.05, 0.1741], ["C", 0.45, 0.15, 0.1741], ["C", 0.35, 0.45, 0.1741], ["C", 0.65, 0.55, 0.1741], ["C", 0.55, 0.85, 0.1741], ["C", 0.85, 0.95, 0.1741], ["C", 0.75, 0.25, 0.1741], ["C", 0.05, 0.35, 0.1741], ["C", 0.95, 0.65, 0.1741], ["C", 0.25, 0.75, 0.1741], ["Si", 0.0, 0.0, 0.1393], ["Si", 0.3, 0.1, 0.1393], ["Si", 0.2, 0.4, 0.1393], ["Si", 0.5, 0.5, 0.1393], ["Si", 0.4, 0.8, 0.1393], ["Si", 0.7, 0.9, 0.1393], ["Si", 0.6, 0.2, 0.1393], ["Si", 0.9, 0.3, 0.1393], ["Si", 0.8, 0.6, 0.1393], ["Si", 0.1, 0.7, 0.1393], ["C", 0.25, 0.25, 0.1045], ["C", 0.35, 0.95, 0.1045], ["C", 0.45, 0.65, 0.1045], ["C", 0.55, 0.35, 0.1045], ["C", 0.65, 0.05, 0.1045], ["C", 0.75, 0.75, 0.1045], ["C", 0.85, 0.45, 0.1045], ["C", 0.95, 0.15, 0.1045], ["C", 0.05, 0.85, 0.1045], ["C", 0.15, 0.55, 0.1045], ["Si", 0.1008, 0.1974, 0.0692], ["Si", 0.1999, 0.9016, 0.0663], ["Si", 0.299, 0.6028, 0.0708], ["Si", 0.4025, 0.2959, 0.0697], ["Si", 0.5006, 0.0, 0.0661], ["Si", 0.6002, 0.7013, 0.0698], ["Si", 0.699, 0.3978, 0.0716], ["Si", 0.7972, 0.0984, 0.0678], ["Si", 0.902, 0.8022, 0.0681], ["Si", 0.0009, 0.5024, 0.0724], ["C", 0.1513, 0.0525, 0.0279], ["C", 0.4532, 0.1515, 0.0294], ["C", 0.3515, 0.4505, 0.0396], ["C", 0.6517, 0.5468, 0.0384], ["C", 0.551, 0.8462, 0.0308], ["C", 0.8486, 0.9497, 0.0294], ["C", 0.746, 0.2539, 0.0353], ["C", 0.0495, 0.3548, 0.0393], ["C", 0.9556, 0.6465, 0.0361], ["C", 0.2482, 0.7473, 0.0326], ["Si", 0.9897, 0.0259, 0.9928], ["Si", 0.2984, 0.1298, 0.9919], ["Si", 0.2005, 0.4053, 0.0081], ["Si", 0.4998, 0.4987, 0.0061], ["Si", 0.4023, 0.7776, 0.9969], ["Si", 0.7061, 0.869, 0.9942], ["Si", 0.6032, 0.2242, 0.9939], ["Si", 0.8986, 0.315, 0.0065], ["Si", 0.8051, 0.5846, 0.0062], ["Si", 0.1028, 0.6781, 0.9977], ["Nd", 0.6924, 0.0044, 0.5935], ["O", 0.807, 0.2776, 0.843], ["O", 0.1288, 0.0281, 0.796], ["O", 0.1923, 0.0236, 0.6265], ["O", 0.2377, 0.2823, 0.9767], ["Nd", 0.9196, 0.5871, 0.5894], ["O", 0.2629, 0.3346, 0.6282], ["O", 0.532, 0.0701, 0.7552], ["Nd", 0.6149, 0.2312, 0.8067], ["Nd", 0.7457, 0.3245, 0.5238], ["O", 0.0732, 0.3569, 0.4404], ["Nd", 0.0657, 0.9157, 0.6873], ["Nd", 0.2451, 0.8356, 0.5812], ["O", 0.1649, 0.5326, 0.9775], ["O", 0.4505, 0.8641, 0.4646], ["O", 0.539, 0.3704, 0.9766], ["Nd", 0.2919, 0.3128, 0.8891], ["O", 0.8681, 0.2446, 0.4636], ["Nd", 0.9534, 0.4661, 0.8503], ["O", 0.5572, 0.9808, 0.6592], ["Nd", 0.489, 0.4146, 0.6044], ["Nd", 0.8706, 0.1519, 0.9029], ["O", 0.6829, 0.9117, 0.9449], ["O", 0.7652, 0.7141, 0.977], ["Nd", 0.8769, 0.5309, 0.7212], ["Nd", 0.3561, 0.9567, 0.793], ["O", 0.8838, 0.0196, 0.7431], ["O", 0.2313, 0.7357, 0.4429], ["O", 0.5768, 0.2093, 0.5663], ["O", 0.6867, 0.5108, 0.5683], ["Nd", 0.5871, 0.7082, 0.5253], ["O", 0.4826, 0.9081, 0.5597], ["O", 0.6567, 0.163, 0.9494], ["O", 0.9752, 0.3719, 0.5569], ["Nd", 0.3447, 0.1325, 0.6728], ["O", 0.7481, 0.541, 0.4671], ["O", 0.4119, 0.726, 0.7716], ["Nd", 0.4938, 0.7934, 0.7011], ["Nd", 0.5218, 0.4558, 0.7228], ["O", 0.081, 0.6889, 0.5417], ["O", 0.3609, 0.8468, 0.9527], ["Nd", 0.7052, 0.1227, 0.7011], ["O", 0.4345, 0.5963, 0.6625], ["O", 0.4358, 0.14, 0.85], ["O", 0.6108, 0.2072, 0.4745], ["Nd", 0.0678, 0.1986, 0.5109], ["O", 0.7475, 0.325, 0.7393], ["O", 0.277, 0.4443, 0.7282], ["O", 0.9847, 0.9737, 0.9443], ["O", 0.853, 0.45, 0.9777], ["O", 0.4057, 0.8191, 0.8589], ["O", 0.5083, 0.4302, 0.797], ["O", 0.1662, 0.9905, 0.5294], ["O", 0.0348, 0.7186, 0.7412], ["Nd", 0.8736, 0.786, 0.9063], ["O", 0.196, 0.4942, 0.8471], ["O", 0.1088, 0.1723, 0.6966], ["O", 0.8889, 0.9611, 0.4414], ["O", 0.3386, 0.101, 0.9426], ["O", 0.1461, 0.0574, 0.439], ["Nd", 0.4251, 0.0974, 0.5173], ["Nd", 0.9534, 0.8747, 0.8006], ["O", 0.0004, 0.4435, 0.7785], ["O", 0.7098, 0.8478, 0.4761], ["O", 0.3818, 0.6091, 0.5624], ["Nd", 0.4955, 0.9857, 0.9063], ["O", 0.2792, 0.2957, 0.5234], ["O", 0.8604, 0.0704, 0.6457], ["O", 0.4569, 0.6297, 0.9784], ["Nd", 0.2479, 0.6873, 0.8987], ["Nd", 0.5421, 0.6148, 0.8401], ["O", 0.6756, 0.6407, 0.7201], ["O", 0.0513, 0.7319, 0.854], ["O", 0.291, 0.9277, 0.7125], ["O", 0.4164, 0.5187, 0.893], ["O", 0.3215, 0.4359, 0.4385], ["Nd", 0.9377, 0.8711, 0.5155], ["O", 0.4091, 0.1455, 0.4396], ["O", 0.7666, 0.6258, 0.861], ["O", 0.9712, 0.6607, 0.4432], ["Nd", 0.2521, 0.5269, 0.5112], ["O", 0.0645, 0.7362, 0.9516], ["O", 0.8316, 0.9619, 0.8592], ["Nd", 0.2077, 0.5853, 0.7804], ["O", 0.0569, 0.2902, 0.891], ["O", 0.9464, 0.1869, 0.9781], ["Nd", 0.0332, 0.2228, 0.6245], ["O", 0.7908, 0.794, 0.566], ["Nd", 0.2037, 0.5274, 0.6645], ["O", 0.875, 0.091, 0.5454], ["O", 0.0981, 0.7309, 0.6359], ["O", 0.9658, 0.4521, 0.6541], ["O", 0.4871, 0.5578, 0.4752], ["Nd", 0.0184, 0.207, 0.7611], ["O", 0.5391, 0.2911, 0.6686]]}, "definitions": "The barrier for holes is the channel's valence edge less the insulator's, and that for electrons is the insulator's conduction edge less the channel's. By our own rule, the glass's valence edge passes over one filled level for every 20 anions, which in oxides usually puts it 0.2 to 0.7 eV under the highest, and with nitrogen can put it further. Its conduction edge passes over up to as many empty levels that are spread over fewer than ten atoms.", "notes_on_the_results": {"caveats": ["Half or more of this design's stacks partly crystallised, so its mean barriers aren't those of a wholly amorphous insulator."]}, "run_times": ["r²SCAN and HSE06 on the channel's crystal in our DFT code (8 atoms): 9 s on 16 vCPUs (AMD EPYC).", "melt, quench and vibrations of the glass with PET-MAD, 6 runs (95 atoms): 1,860 to 2,078 s each on 4 vCPUs (AMD EPYC).", "r²SCAN relaxation of the glass in our DFT code, 6 runs (95 atoms): 143 to 691 s each on 16 vCPUs (AMD EPYC, Intel Xeon).", "levels of the glass in our DFT code, once with HSE06 and twice with dielectric-dependent PBE0, 6 runs (95 atoms): 255 to 420 s each on 16 vCPUs (AMD EPYC, Intel Xeon).", "melt and quench of the insulator on the channel with PET-MAD, 10 runs (225 atoms): 916 to 1,256 s each on 16 vCPUs (AMD EPYC).", "r²SCAN relaxation of the stack in our DFT code, 10 runs (225 atoms): 116 to 442 s each on 16 vCPUs (AMD EPYC, Intel Xeon)."]}